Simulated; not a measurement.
{"formula": "Sn3O4", "space_group": "Pbam", "property": "Seebeck coefficient against doping and temperature", "of": {"carriers": "electrons"}, "method": {"name": "Boltzmann equation at a constant relaxation time, on HSE06's bands with spin–orbit coupling, as our own script fitted them to its levels and r²SCAN's", "program": "The DFT code and BoltzTraP2 26.3.1", "known_error": "In our only tests with gaps over 1 eV in r²SCAN, on three oxides and TiCoSb, whose gaps reach 2.2 eV, it fell short of all 14 measured coefficients, typically by a third. Our checks add no k-points between the lines that a note describes, so a value can occasionally be off by several times what they show, above all where many bands cross near an edge, as in a supercell."}, "notes": ["Each mass is that of one parabolic band with as many electrons and the same conductivity or Seebeck coefficient.", "The values without an axis are for grains of all orientations side by side.", "While one sign of carrier conducts, the coefficient depends on how the relaxation time changes with energy, and not on its length. The second set of values has scattering in proportion to the density of states, which in doped crystals missed measurements by more, nearly always falling short, and sometimes had the wrong sign.", "The highest power factor is sought among the dopings of 10¹⁷ to 10²¹ per cm³ that give the coefficient the carriers' own sign, and leave the Fermi level within 0.5 eV of the gap.", "Doping only moves the Fermi level in the static crystal's bands, which is crude at 10²¹ per cm³. Phonon drag and polarons are left out, and whether the crystal can be so doped or so heated isn't calculated.", "The remaining notes are on the crystal's structure and ground state.", "The gap in r²SCAN is typically 20 to 30% too narrow, by our tests."], "caution": "The crystal's structure or ground state is in some doubt; see the notes after the results.", "structure": {"cell": {"a": 7.695, "b": 9.302, "c": 3.234}, "sites": [["Sn", "2a", 0, 0, 0], ["Sn", "4h", 0.1054, 0.3164, 0.5], ["O", "4g", 0.1682, 0.1726, 0], ["O", "4h", 0.1219, 0.8959, 0.5]], "relaxed_in": "r²SCAN", "starting_structure": "a guess, made by putting other elements into another crystal's structure, and relaxing or resizing it with learned potentials"}, "values": {"net_doping_per_cm3": [1e+18, 1e+19, 1e+20, 1e+21], "seebeck_coefficient_microvolt_per_K": {"300 K": [-618, -420, -225, -56], "600 K": [-685, -487, -289, -100], "900 K": [-722, -524, -326, -132]}, "seebeck_coefficient_with_scattering_by_density_of_states_microvolt_per_K": {"300 K": [-593, -396, -206, -53], "600 K": [-673, -475, -278, -95], "900 K": [-713, -515, -317, -126]}, "seebeck_coefficient_by_axis_microvolt_per_K": {"a": {"300 K": [null, null, null, -58], "600 K": [null, null, null, -101], "900 K": [-728, -530, -331, -132]}, "b": {"300 K": [-659, -460, -259, -68], "600 K": [-713, -515, -315, -116], "900 K": [-744, -546, -347, -146]}, "c": {"300 K": [-612, -414, -219, -54], "600 K": [-680, -482, -285, -98], "900 K": [-718, -520, -322, -129]}}, "conductivity_over_relaxation_time_1e18_per_ohm_m_s": {"300 K": [0.044, 0.44, 4.4, 42], "600 K": [0.043, 0.43, 4.3, 41], "900 K": [0.042, 0.42, 4.2, 40]}, "conductivity_over_relaxation_time_by_axis_1e18_per_ohm_m_s": {"a": {"300 K": [null, null, null, 8.6], "600 K": [null, null, null, 8.4], "900 K": [0.0081, 0.081, 0.81, 8.1]}, "b": {"300 K": [0.012, 0.12, 1.3, 17], "600 K": [0.015, 0.15, 1.5, 18], "900 K": [0.016, 0.16, 1.7, 18]}, "c": {"300 K": [0.11, 1.1, 11, 100], "600 K": [0.11, 1.1, 10, 97], "900 K": [0.1, 1.0, 10, 95]}}, "undoped_seebeck_coefficient_microvolt_per_K": {"900 K": -313}, "undoped_seebeck_coefficient_with_scattering_by_density_of_states_microvolt_per_K": {"900 K": -72}, "undoped_seebeck_coefficient_by_axis_microvolt_per_K": {"a": {"900 K": null}, "b": {"900 K": 7}, "c": {"900 K": -468}}, "undoped_conductivity_over_relaxation_time_1e18_per_ohm_m_s": {"900 K": 0.00027}, "undoped_conductivity_over_relaxation_time_by_axis_1e18_per_ohm_m_s": {"a": {"900 K": 8.6e-05}, "b": {"900 K": 0.00014}, "c": {"900 K": 0.00059}}, "undoped_carriers_of_each_sign_per_cm3": {"900 K": 4100000000000000.0}, "fermi_level_above_the_conduction_band_bottom_eV": {"300 K": [-0.12, -0.06, 0.0, 0.14], "600 K": [-0.3, -0.18, -0.05, 0.14], "900 K": [-0.48, -0.3, -0.12, 0.12]}, "conductivity_mass_in_electron_masses": {"300 K": [0.65, 0.65, 0.65, 0.67], "600 K": [0.66, 0.66, 0.66, 0.68], "900 K": [0.68, 0.68, 0.68, 0.7]}, "seebeck_mass_in_electron_masses": {"300 K": [2.6, 2.6, 2.6, 1.9], "600 K": [2.2, 2.2, 2.2, 1.8], "900 K": [2.0, 2.0, 1.9, 1.7]}, "highest_power_factor_over_relaxation_time_1e10_W_per_m_K2_s": {"300 K": 25, "600 K": 50, "900 K": 74}, "doping_at_that_power_factor_per_cm3": {"300 K": 2e+20, "600 K": 4e+20, "900 K": 6e+20}, "seebeck_coefficient_at_that_power_factor_microvolt_per_K": {"300 K": -157, "600 K": -167, "900 K": -169}, "gap_of_these_bands_eV": 1.77}, "ground_state": {"method": "r²SCAN", "program": "dft", "energy_above_hull_meV_per_atom": 118, "magnetic_order": "none"}, "notes_on_the_results": {"notes": ["The bands are r²SCAN's, corrected by a fit to HSE06's own levels at 39 k-points. Near the edges the fit misses a point that is left out of it by about 1 meV, on average.", "The bands have a gap of 1.77 eV, against a gap of 1.33 eV in r²SCAN with spin–orbit coupling.", "Within 0.3 eV of their bottom, the conduction bands have minima at the zone-boundary point k = (0, 0, 0.5) (one valley), at a point near k = (0.42, 0, 0) (2 valleys, 0.02 eV higher) and at the zone-boundary point k = (0.5, 0.5, 0.5) (one valley, 0.05 eV higher). Here k is in the reciprocal axes of the conventional cell. Valleys with a barrier of under 15 meV between them count as one. Where two bands cross, the interpolation can make the crossing look like a valley.", "The sums count the calculated bands' states within 1.2 eV of the band edges, with BoltzTraP2's limit on the Fermi function's argument (fd._FD_XMAX) set to 60. For the second set, our script finds the mean squared velocity at each energy in bins of 0.005 meV, on up to eight randomly shifted k-meshes.", "BoltzTraP2 interpolated the bands from 651 k-points that symmetry leaves distinct, and misses further points near the edges by about 1 meV. The crystal's lattice planes lie up to 9.3 Å apart, so each k-point near a band edge was put on a line of 12 across the zone, at right angles to those planes. As a check, the sums were repeated with lines of half as many, and with a Fourier series that is smoother from one line to the next, each time with other random shifts. That changes the given tables of Seebeck coefficients and conductivities by 5% or less, with a coefficient's size taken as at least 86 μV/K and at most 500. Any that it changes by over 5%, or doesn't give, is null, as is an axis's coefficient wherever its conductivity is. So is any mass or power factor that rests on one, or itself changes by over 10%, or whose best doping isn't settled.", "The undoped values hang on the gap, and the coefficient above all on the assumption that electrons and holes have the same relaxation time. At 900 K they hold only for a perfect crystal, since a real one's defects can outnumber so few carriers. At 300 and 600 K so few carriers cross the gap that they aren't given.", "The remaining notes are on the crystal's structure and ground state.", "Another structure of this formula, one built by analogy with a form of Pb₃O₄, in space group P4_2/mbc, lies 81 meV per atom below the crystal."]}, "run_times": {"this_property": ["r²SCAN+SOC single point with band energies, 8 runs (14 atoms, 40 k-points): from 6 s (bands at 11 k-points) to 25 s (bands at 114 k-points) on 16 vCPUs, summing to 2.2 min.", "Gaussian-process model of a hybrid's correction to the bands, 3 runs: 1 s each on 4 vCPUs (Intel Xeon), summing to 3 s.", "HSE06+SOC single point with band energies, 2 runs (14 atoms, 20 k-points, light settings): 99 s (bands at 12 k-points) and 1.8 min (bands at 18 k-points) on 16 vCPUs.", "r²SCAN+SOC single point with band energies, 3 runs (14 atoms, 40 k-points): from 62 s (bands at 94 k-points) to 83 s (bands at 95 k-points) on 16 vCPUs (Intel Xeon), summing to 3.5 min.", "BoltzTraP2, band interpolation and Boltzmann transport, 3 runs (14 atoms, 6 bands): from 10 s (549 irreducible k-points) to 13 s (651 irreducible k-points) on 4 vCPUs (AMD EPYC), summing to 34 s.", "BoltzTraP2, band interpolation and search for valleys (14 atoms, 6 bands, 374 irreducible k-points): 3 s on 4 vCPUs (AMD EPYC).", "Together these used 2.5 vCPU-hours."]}}